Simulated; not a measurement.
{"series": "surface segregation, as the crystal changes (dopant: Sb; its sublattice: anion sites; face: (111)A-2×2; cover: none)", "what_changes": "the crystal", "about": "These values are gathered from the members' own records, and the series may have further members that aren't given here. A pair of members is compared in the methods that have both. The methods disagree on it if two put it in opposite orders, each by more than any stated margin, and it's otherwise too close to tell if one is within that margin. Signs are counted likewise. A percentage is null where the mean size is within the margin. Agreement between methods doesn't show that they're right.", "quantities": [{"quantity": "the segregation energy from a deep layer to the lowest site in the outermost layer of the atoms that it replaces, with any cover left in place, in eV", "methods_and_checks": ["Plane-wave PAW DFT on slabs in the DFT code, with no zero-point terms. The structures were relaxed with r²SCAN+rVV10, and any other method is a single point on those. This sort of step missed our check against measurements. Against 6 measured segregation enthalpies on Si(001) and Ge(001), r²SCAN+rVV10 was off by 0.29 eV on average (53% of their mean size), and too low in 4. On the same structures the error was 0.30 eV (53%) in HSE06-D3(BJ), 0.26 eV (47%) in rev-vdW-DF2, 0.28 eV (51%) in RPBE. Of 9 differences over 0.3 eV between those cases, r²SCAN+rVV10 had the right sign in 8, and was off by 0.39 eV (72%) on average. The references are all one laboratory's, from growth that may not have reached equilibrium, and no compound was checked. RPBE has no dispersion term, so can put a state that dispersion binds, as it does a large adsorbed molecule, far too high. The methods' agreement is therefore also counted without it. "], "members": [{"member": "GaAs", "r²SCAN+rVV10": -0.22, "HSE06-D3(BJ)": -0.19, "rev-vdW-DF2": -0.24, "RPBE": -0.24, "ωB97M-V": -0.13}, {"member": "InP", "r²SCAN+rVV10": -0.62, "HSE06-D3(BJ)": -0.57, "rev-vdW-DF2": -0.66, "RPBE": -0.67, "ωB97M-V": -0.49}], "agreement": {"margin": 0.03, "all methods but RPBE": {"on_each_member's_sign": {"agree": 2, "disagree": 0}, "on_each_pair's_order": {"agree": 1, "disagree": 0}}, "all methods": {"on_each_member's_sign": {"agree": 2, "disagree": 0}, "on_each_pair's_order": {"agree": 1, "disagree": 0}}, "HSE06-D3(BJ) against r²SCAN+rVV10": {"on_each_member's_sign": {"agree": 2, "disagree": 0}, "on_each_pair's_order": {"agree": 1, "disagree": 0}, "mean_difference": 0.04, "mean_absolute_difference_as_percent_of_the_mean_size": 9.5, "mean_absolute_difference_in_changes_between_members_as_percent_of_their_mean_size": 5.0}, "rev-vdW-DF2 against r²SCAN+rVV10": {"on_each_member's_sign": {"agree": 2, "disagree": 0}, "on_each_pair's_order": {"agree": 1, "disagree": 0}, "mean_difference": -0.03, "mean_absolute_difference_as_percent_of_the_mean_size": 7.1, "mean_absolute_difference_in_changes_between_members_as_percent_of_their_mean_size": 5.0}, "ωB97M-V against r²SCAN+rVV10": {"on_each_member's_sign": {"agree": 2, "disagree": 0}, "on_each_pair's_order": {"agree": 1, "disagree": 0}, "mean_difference": 0.11, "mean_absolute_difference_as_percent_of_the_mean_size": 26.2, "mean_absolute_difference_in_changes_between_members_as_percent_of_their_mean_size": 10.0}, "RPBE against r²SCAN+rVV10": {"on_each_member's_sign": {"agree": 2, "disagree": 0}, "on_each_pair's_order": {"agree": 1, "disagree": 0}, "mean_difference": -0.035, "mean_absolute_difference_as_percent_of_the_mean_size": 8.3, "mean_absolute_difference_in_changes_between_members_as_percent_of_their_mean_size": 7.5}}}, {"quantity": "the segregation energy from a deep layer to the lowest site in the second outermost layer of the atoms that it replaces, with any cover left in place, in eV", "methods_and_checks": ["Plane-wave PAW DFT on slabs in the DFT code, with no zero-point terms. The structures were relaxed with r²SCAN+rVV10, and any other method is a single point on those. This sort of step missed our check against measurements. Against 6 measured segregation enthalpies on Si(001) and Ge(001), r²SCAN+rVV10 was off by 0.29 eV on average (53% of their mean size), and too low in 4. On the same structures the error was 0.30 eV (53%) in HSE06-D3(BJ), 0.26 eV (47%) in rev-vdW-DF2, 0.28 eV (51%) in RPBE. Of 9 differences over 0.3 eV between those cases, r²SCAN+rVV10 had the right sign in 8, and was off by 0.39 eV (72%) on average. The references are all one laboratory's, from growth that may not have reached equilibrium, and no compound was checked. RPBE has no dispersion term, so can put a state that dispersion binds, as it does a large adsorbed molecule, far too high. The methods' agreement is therefore also counted without it. "], "members": [{"member": "GaAs", "r²SCAN+rVV10": -0.06, "HSE06-D3(BJ)": -0.06, "rev-vdW-DF2": -0.06, "RPBE": -0.07, "ωB97M-V": -0.06}, {"member": "InP", "r²SCAN+rVV10": -0.13, "HSE06-D3(BJ)": -0.13, "rev-vdW-DF2": -0.12, "RPBE": -0.13, "ωB97M-V": -0.13}], "agreement": {"margin": 0.03, "all methods but RPBE": {"on_each_member's_sign": {"agree": 2, "disagree": 0}, "on_each_pair's_order": {"agree": 1, "disagree": 0}}, "all methods": {"on_each_member's_sign": {"agree": 2, "disagree": 0}, "on_each_pair's_order": {"agree": 1, "disagree": 0}}, "HSE06-D3(BJ) against r²SCAN+rVV10": {"on_each_member's_sign": {"agree": 2, "disagree": 0}, "on_each_pair's_order": {"agree": 1, "disagree": 0}, "mean_difference": 0.0, "mean_absolute_difference_as_percent_of_the_mean_size": 0.0, "mean_absolute_difference_in_changes_between_members_as_percent_of_their_mean_size": 0.0}, "rev-vdW-DF2 against r²SCAN+rVV10": {"on_each_member's_sign": {"agree": 2, "disagree": 0}, "on_each_pair's_order": {"agree": 1, "disagree": 0}, "mean_difference": 0.005, "mean_absolute_difference_as_percent_of_the_mean_size": 5.3, "mean_absolute_difference_in_changes_between_members_as_percent_of_their_mean_size": 14.3}, "ωB97M-V against r²SCAN+rVV10": {"on_each_member's_sign": {"agree": 2, "disagree": 0}, "on_each_pair's_order": {"agree": 1, "disagree": 0}, "mean_difference": 0.0, "mean_absolute_difference_as_percent_of_the_mean_size": 0.0, "mean_absolute_difference_in_changes_between_members_as_percent_of_their_mean_size": 0.0}, "RPBE against r²SCAN+rVV10": {"on_each_member's_sign": {"agree": 2, "disagree": 0}, "on_each_pair's_order": {"agree": 1, "disagree": 0}, "mean_difference": -0.005, "mean_absolute_difference_as_percent_of_the_mean_size": 5.3, "mean_absolute_difference_in_changes_between_members_as_percent_of_their_mean_size": 14.3}}}]}